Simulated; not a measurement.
{"material": "amorphous Ge₃₀Se₅₃S₁₇", "family": "infrared chalcogenide glasses", "design": {"base": "Se", "second": "Ge", "second_percent": 30, "third": "S", "third_percent": 17, "fourth": null, "fourth_percent": 0}, "nominal_atomic_percent": {"Ge": 30.0, "S": 17.0, "Se": 53.0}, "method": "One cell of this glass, which learned potentials quenched from the melt and DFT then relaxed. One cell's values scatter about the glass's. The melts were cooled under a load, which was chosen to bring six trial glasses near their measured densities. So fast a quench leaves more disorder than a real glass has, and the composition may really crystallise or unmix. VASP then calculated the cells in r²SCAN+rVV10 at one k-point, without spin. A cell counts as relaxed if no force is over 0.15 eV/Å. A learned potential proposes how the ions follow a strain or a field, and directions in which it slides are pinned. That can leave one cell's modulus a fifth too high. The moduli are Voigt's averages, an upper bound. Neighbours are counted within 0.4 Å of the sum of their covalent radii but not across four-membered rings, and their means are over the atoms. The mean bond length averages each kind of bond's median. The formation energy is from the elements' crystals and molecules, whose runs had their own cutoff and k-meshes, with no correction. The electrons' responses are plain r²SCAN's. The spectrum is of independent electrons on a finer mesh, with the empty bands raised by HSE06's shift. Tauc's line is fitted where α is 100,000 to 400,000 per cm. The index is at 1550 nm, from that spectrum alone. The index leaves out the defects' absorption, below the Tauc gap or under 0.25 eV in r²SCAN. A nearly gapless cell's index can be a fifth from the others'.", "check_against_measurements": {"summary": "Against measurements on chalcogenide films and glasses, this method's mean error, and its root-mean-square error in a change, were: density 3% low and 4% (32 cases, and 1 with no value); Young's modulus 14% low and 20% (32 cases); index 7% high and 11% (18 cases); dielectric constant κ 4% high and 24% (8 cases, and 2 with no value); Tauc gap 22% low and 29% (27 cases). Over amorphous materials of all sorts, they were 1% high and 2% for 50 bond lengths, and 1% high and 13% for 53 coordination numbers. Between like materials the Tauc gap did no better than predicting no change. There were too few cases to judge dielectric constant κ. No formation energy or thermal conductivity was compared.", "properties": {"density": {"bar": "met", "least_change_taken_as_resolved": "10%"}, "Young's modulus": {"bar": "missed, with an error in a change of 20%, against a bar of 13% and 44% for predicting no change", "least_change_taken_as_resolved": "22%"}, "refractive index": {"bar": "missed, with an error in a change of 11%, against a bar of 3.5% and 22% for predicting no change", "least_change_taken_as_resolved": "13%"}, "mean bond length": {"bar": "missed, with an error in a change of 2.7% among films, against a bar of 2% and 22% for predicting no change", "least_change_taken_as_resolved": "4%"}, "mean coordination number": {"bar": "missed, with an error in a change of 13% (15% among films), against a bar of 10% and 69% for predicting no change", "least_change_taken_as_resolved": "17%"}}, "failed": {"Tauc gap, between like materials": "an error in a change of 29%, against a bar of 9% and 24% for predicting no change"}}, "atoms_in_the_cell": {"Ge": 30, "S": 17, "Se": 53}, "density_g_per_cm3": 3.965, "youngs_modulus_gpa": 15.443, "mean_coordination": 2.6, "mean_bond_length_angstrom": 2.341, "formation_energy_ev_per_atom": -0.193, "static_dielectric_constant": 9.047, "refractive_index": 2.438, "tauc_gap_ev": 1.887, "bulk_modulus_gpa": 13.74, "shear_modulus_gpa": 5.882, "electronic_dielectric_constant": 5.879, "hse06_gap_between_levels_at_gamma_ev": 1.371, "failures": [], "structure_from_the_learned_potential": {"cubic_cell_side_angstrom": 14.238, "positions_angstrom": {"Ge": [[8.727, 0.182, 2.489], [8.943, 2.692, 6.129], [1.694, 12.583, 2.278], [8.046, 2.95, 8.859], [8.09, 8.405, 5.966], [13.201, 3.887, 4.116], [6.907, 3.046, 1.777], [4.133, 10.878, 10.907], [13.177, 3.527, 11.917], [10.946, 9.944, 10.608], [2.845, 8.318, 11.91], [8.954, 5.655, 13.806], [2.28, 3.243, 4.873], [11.771, 9.595, 5.093], [8.439, 11.76, 1.256], [1.106, 5.437, 11.292], [2.494, 13.965, 11.743], [14.217, 0.292, 13.44], [10.294, 3.243, 2.629], [13.728, 2.501, 7.08], [0.7, 9.141, 3.511], [5.636, 10.349, 7.704], [5.237, 5.82, 1.031], [3.517, 14.142, 4.107], [12.065, 6.783, 10.964], [2.425, 7.104, 1.112], [8.569, 8.954, 0.163], [0.473, 13.941, 9.243], [5.354, 6.968, 7.024], [12.815, 11.268, 7.559]], "S": [[0.064, 4.938, 13.228], [8.947, 3.378, 0.771], [7.24, 1.543, 3.413], [10.877, 8.0, 9.474], [12.495, 2.095, 5.277], [7.523, 6.509, 7.035], [1.066, 7.024, 2.905], [12.123, 4.426, 2.216], [2.191, 10.389, 2.463], [4.901, 8.457, 8.615], [11.47, 11.681, 5.806], [9.914, 3.705, 7.899], [0.888, 3.347, 3.153], [5.368, 11.868, 9.329], [6.247, 4.888, 2.804], [13.039, 5.611, 5.509], [1.312, 13.651, 4.188]], "Se": [[2.732, 0.459, 9.508], [5.241, 2.139, 0.343], [0.223, 12.952, 11.512], [6.825, 8.37, 3.969], [0.609, 3.38, 10.211], [3.336, 6.091, 11.239], [11.913, 7.766, 13.118], [9.351, 4.337, 4.475], [9.0, 7.118, 1.542], [4.727, 8.086, 5.001], [4.188, 2.199, 4.018], [6.707, 2.727, 6.918], [8.212, 13.854, 7.801], [2.036, 9.918, 10.319], [0.742, 12.246, 7.607], [3.893, 5.152, 7.463], [3.907, 13.299, 1.894], [6.683, 10.349, 0.693], [6.247, 1.548, 12.53], [10.933, 0.987, 2.737], [2.025, 1.434, 13.327], [12.306, 1.661, 13.133], [13.97, 12.829, 0.857], [14.227, 7.129, 10.088], [8.746, 10.481, 11.248], [9.728, 0.396, 6.189], [10.302, 10.544, 0.532], [11.539, 11.924, 9.424], [3.077, 4.881, 0.678], [10.267, 7.804, 5.235], [12.699, 9.647, 2.935], [12.818, 1.08, 8.786], [4.553, 8.038, 1.527], [13.393, 8.878, 6.883], [4.478, 11.023, 5.71], [5.364, 2.963, 10.901], [1.284, 8.355, 13.684], [4.04, 12.505, 12.65], [8.341, 13.892, 0.225], [12.655, 9.816, 12.235], [2.593, 5.485, 5.51], [8.255, 8.336, 12.101], [6.53, 5.66, 13.319], [1.739, 1.832, 6.71], [8.522, 12.347, 3.549], [1.228, 9.42, 5.877], [8.579, 0.788, 9.802], [7.1, 4.466, 10.39], [11.223, 4.559, 11.033], [8.009, 10.334, 7.311], [4.77, 13.433, 5.967], [5.036, 9.114, 12.177], [13.624, 4.826, 7.564]]}}, "structure_relaxed_by_dft": {"cubic_cell_side_angstrom": 14.25, "positions_angstrom": {"Ge": [[8.749, 0.018, 2.434], [8.963, 2.718, 5.983], [2.07, 12.209, 2.286], [8.02, 3.117, 8.692], [8.091, 8.642, 5.893], [13.215, 3.85, 4.118], [6.929, 2.874, 1.646], [4.126, 11.086, 11.142], [13.03, 3.724, 11.673], [10.907, 10.183, 10.608], [2.838, 8.442, 12.058], [8.887, 5.384, 13.617], [2.358, 3.115, 4.993], [11.828, 9.826, 4.957], [8.583, 11.501, 1.332], [1.062, 5.612, 11.17], [2.137, 14.053, 12.048], [13.628, 0.355, 13.772], [10.341, 3.109, 2.491], [13.738, 2.443, 7.068], [0.884, 9.076, 3.682], [5.742, 10.381, 7.979], [5.167, 5.644, 0.973], [3.632, 13.975, 4.229], [12.132, 7.059, 10.715], [2.366, 7.005, 1.198], [8.679, 8.673, 0.176], [0.28, 13.93, 9.442], [5.517, 7.012, 7.165], [12.71, 11.42, 7.573]], "S": [[14.149, 5.13, 13.033], [8.969, 3.128, 0.618], [7.216, 1.375, 3.304], [10.858, 8.324, 9.349], [12.508, 2.037, 5.247], [7.714, 6.656, 6.903], [0.98, 6.941, 2.989], [12.23, 4.222, 2.112], [2.7, 10.126, 3.045], [5.222, 8.41, 8.899], [11.411, 11.854, 5.794], [9.945, 3.763, 7.732], [0.966, 3.383, 3.27], [5.556, 11.923, 9.612], [6.227, 4.689, 2.703], [12.895, 5.555, 5.504], [1.459, 13.469, 4.057]], "Se": [[2.526, 0.399, 9.773], [5.305, 1.992, 0.138], [14.216, 12.97, 11.651], [6.589, 8.673, 4.06], [0.615, 3.549, 10.085], [3.315, 6.233, 11.307], [12.025, 7.949, 12.909], [9.362, 4.292, 4.258], [9.114, 6.748, 1.418], [4.639, 8.17, 5.271], [4.205, 2.046, 4.026], [6.71, 2.855, 6.731], [8.094, 14.041, 7.725], [2.088, 10.06, 10.458], [0.638, 12.291, 7.727], [3.984, 5.217, 7.605], [4.356, 12.976, 2.192], [6.832, 10.036, 0.902], [6.354, 1.611, 12.306], [10.946, 0.852, 2.694], [1.598, 1.519, 13.515], [11.948, 1.957, 12.641], [0.521, 12.003, 0.637], [0.084, 7.364, 9.893], [8.69, 10.476, 11.407], [9.694, 0.409, 6.135], [10.421, 10.231, 0.622], [11.318, 12.157, 9.345], [2.969, 4.782, 0.616], [10.04, 8.364, 4.511], [13.134, 10.15, 3.004], [12.746, 1.155, 8.828], [4.534, 7.819, 1.652], [13.154, 8.982, 6.955], [4.324, 11.021, 6.151], [5.374, 3.057, 10.762], [1.28, 8.388, 13.85], [3.921, 12.748, 12.832], [8.389, 13.588, 0.203], [12.72, 10.051, 12.119], [2.793, 5.376, 5.562], [8.271, 8.265, 12.083], [6.438, 5.571, 13.253], [1.72, 1.677, 6.753], [8.661, 12.229, 3.596], [1.105, 9.264, 6.101], [8.558, 0.977, 9.696], [7.017, 4.655, 10.197], [11.209, 4.914, 10.654], [8.073, 10.514, 7.336], [4.588, 13.437, 6.337], [4.992, 9.3, 12.432], [13.754, 4.786, 7.489]]}}, "run_times": ["melt and quench on a learned NEP in LAMMPS, and an anneal on PET-MAD-S 1.6, 6 runs (100 atoms): 736 to 859 s each on 4 vCPUs (AMD EPYC, Intel Xeon).", "r²SCAN+rVV10 relaxation in VASP, 6 runs (100 atoms): 489 to 2,686 s each on 16 vCPUs (AMD EPYC).", "r²SCAN response to a field in VASP, 4 runs (100 atoms): 1,074 to 2,662 s each on 16 vCPUs (AMD EPYC, Intel Xeon).", "r²SCAN+rVV10 force constants in VASP, 4 runs (100 atoms): 486 to 1,100 s each on 16 vCPUs (AMD EPYC, Intel Xeon).", "r²SCAN+rVV10 elastic constants in VASP, 6 runs (100 atoms): 920 to 1,510 s each on 16 vCPUs (AMD EPYC, Intel Xeon).", "HSE06 levels in VASP, 4 runs (100 atoms): 180 to 247 s each on 16 vCPUs (AMD EPYC).", "r²SCAN optical spectrum in VASP, 4 runs (100 atoms): 579 to 915 s each on 16 vCPUs (AMD EPYC, Intel Xeon)."]}